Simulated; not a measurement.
{"material": "K(110) on CaF₂(110) (fluorite structure)", "family": "metal films on oxides and halides", "design": {"metal": "K(110)", "substrate": "CaF2(110)"}, "interface": "K(110) on CaF₂(110) (fluorite structure)", "metal_structure": "bcc", "model": "A clean film on a clean face, at 0 K. It is strained to a common cell with at least six of its atoms to a layer, and never to a smaller one or a multiple of that, even where the two lattices match, so it usually meets the face at many different sites. The work of adhesion is the work to part them, or twice the metal's surface energy if that is less. The contact angle follows from it by the Young–Dupré equation.", "method": "r²SCAN+rVV10 with PAW at 450 eV, in the DFT code. The learned potential PET-MAD searched for the face's reconstruction and the film's placing, and DFT relaxed the lowest that it found, with the ceramic's lower half held and the film's outer layers rigid. There is no dipole correction. Each material's crystal and surface energy, and an insulator's band edges, were calculated once beforehand, and aren't among this design's timed runs.", "check_against_measurements": {"summary": "The work of adhesion was compared with published wetting, mostly read at second hand (Harding 1970, Ogino 1973, Li 1992, Gladkikh 2015, and others). Nearly all is of liquid drops, whose works were divided by 0.78, the median ratio of the liquids' measured tensions to the calculated surface energies. On 46 pairs, changes were 0.73 J/m² off, against 0.84 for predicting none, but changes of substrate alone were no better than predicting none, and Fe, Co and Ni on silica came out about 1 J/m² too low. So the least change is supported only for a change of metal. A single contact angle, fitted to all pairs, does better, at 0.60. Pairs that reacted in the laboratory were left out, though some are allowed here, such as Ti on MgO. The angle was not scored, and the height and the barrier are unchecked. Three pairs that were found later, on Y₂O₃ and BaTiO₃, were missed by 0.4 to 0.6 J/m², and leave those figures nearly as they are. Only 16 of the listed crystals were compared, so the rest are unchecked, as are films of Sb, Bi and compounds.", "properties": {"work of adhesion": {"bar": "missed, with an error in a change of 0.73 J/m² where at most 0.45 was allowed, and 73% of signs right where 80% were needed", "least_change_taken_as_resolved": "0.8 J/m²"}}, "failed": {"a work of adhesion's change between two substrates": "an error in a change of 0.68 J/m², against a bar of 0.45 and 0.60 for predicting no change"}}, "caution": "Some of these results are doubtful; see the notes after them.", "work_of_adhesion_J_per_m2": 0.26, "work_to_part_J_per_m2": 0.37, "work_to_part_before_sides_relax_J_per_m2": 0.55, "work_to_part_by_PET_MAD_J_per_m2": 0.52, "given_back_as_sides_relax_J_per_m2": {"film": 0.16, "ceramic": 0.02}, "contact_angle_degrees": 0, "metal_surface_energy_J_per_m2": 0.13, "ceramic_surface_energy_mean_of_both_faces_J_per_m2": 0.86, "first_layer_above_highest_ceramic_atom_angstrom": 2.26, "first_layer_to_nearest_ceramic_atom": {"K–F": {"least_angstrom": 2.65, "mean_angstrom": 2.65, "film_atoms": 6, "film_atoms_near_the_least": 6, "near_means_within_angstrom": 0.35}, "K–Ca": {"least_angstrom": 4.06, "mean_angstrom": 4.07, "film_atoms": 6, "film_atoms_near_the_least": 6, "near_means_within_angstrom": 0.35}}, "in_the_top_angstrom_of_a_cell_of_the_bare_face": "2 F and 1 Ca", "area_angstrom2": 124.5, "film_principal_strains": [0.0216, 0.0216], "angle_as_laid_between_film_shortest_in_plane_bond_and_face_shortest_repeat_degrees": 35.3, "k_mesh": [3, 2, 1], "electron_barrier_with_HSE06_edges_eV": 2.08, "ceramic_HSE06_gap_on_its_mesh_eV": 9.53, "barrier_range_over_the_middle_atoms_eV": 0.15, "barrier_definition": "The bulk's HSE06 conduction edge, lined up on the electrostatic potential at the slab's middle atoms, less the slab's r²SCAN+rVV10 Fermi level. The range is the span of those atoms' line-ups. That span is between single sites of a thin, relaxed slab, and isn't the mean's error. In 173 test designs the innermost atoms alone moved the mean by at most about 0.25 eV.", "bulk_HSE06_and_r2SCAN_edges_seconds_on_16_CPUs": 4, "structure_relaxed_by_PET_MAD": {"cell_angstrom": [[7.66, 5.416, 0.0], [-7.66, 10.832, 0.0], [0.0, 0.0, 32.533]], "elements": ["F", "F", "F", "F", "F", "F", "F", "F", "F", "F", "F", "F", "Ca", "Ca", "Ca", "Ca", "Ca", "Ca", "F", "F", "F", "F", "F", "F", "F", "F", "F", "F", "F", "F", "Ca", "Ca", "Ca", "Ca", "Ca", "Ca", "F", "F", "F", "F", "F", "F", "F", "F", "F", "F", "F", "F", "Ca", "Ca", "Ca", "Ca", "Ca", "Ca", "F", "F", "F", "F", "F", "F", "F", "F", "F", "F", "F", "F", "Ca", "Ca", "Ca", "Ca", "Ca", "Ca", "F", "F", "F", "F", "F", "F", "F", "F", "F", "F", "F", "F", "Ca", "Ca", "Ca", "Ca", "Ca", "Ca", "K", "K", "K", "K", "K", "K", "K", "K", "K", "K", "K", "K", "K", "K", "K", "K", "K", "K", "K", "K", "K", "K", "K", "K"], "positions_angstrom": [[-1.915, 9.543, 5.501], [5.745, 4.127, 5.501], [1.915, 4.127, 5.501], [1.915, 9.543, 5.501], [-5.745, 9.543, 5.501], [-1.915, 4.127, 5.501], [-1.915, 6.711, 5.5], [-1.915, 12.127, 5.5], [-5.745, 12.127, 5.5], [1.915, 6.711, 5.5], [1.915, 12.127, 5.5], [5.744, 6.711, 5.5], [-3.83, 5.419, 5.657], [-3.83, 10.835, 5.657], [-0.0, 0.002, 5.657], [-0.0, 5.419, 5.657], [-0.0, 10.835, 5.657], [3.83, 5.419, 5.657], [-3.83, 6.778, 7.443], [-3.83, 12.195, 7.443], [-0.0, 1.362, 7.443], [-0.0, 6.778, 7.443], [-0.0, 12.195, 7.443], [3.83, 6.778, 7.443], [-3.83, 9.474, 7.443], [3.83, 4.058, 7.443], [-0.0, 4.058, 7.443], [-0.0, 9.474, 7.443], [-0.0, 14.891, 7.443], [3.83, 9.474, 7.443], [-1.915, 8.126, 7.361], [-1.915, 13.542, 7.361], [1.915, 2.71, 7.361], [1.915, 8.126, 7.361], [-5.745, 8.126, 7.361], [-1.915, 2.71, 7.361], [-1.915, 9.478, 9.341], [5.745, 4.062, 9.341], [1.915, 4.062, 9.341], [1.915, 9.478, 9.341], [-5.745, 9.478, 9.341], [-1.915, 4.062, 9.341], [-1.915, 6.77, 9.341], [-1.915, 12.186, 9.341], [1.915, 1.354, 9.341], [1.915, 6.77, 9.341], [1.915, 12.186, 9.341], [5.745, 6.77, 9.341], [-3.83, 5.416, 9.342], [-3.83, 10.832, 9.342], [0.0, 0.0, 9.342], [-0.0, 5.416, 9.342], [-0.0, 10.832, 9.342], [3.83, 5.416, 9.342], [-3.83, 6.779, 11.306], [-3.832, 12.192, 11.31], [-0.002, 1.361, 11.306], [-0.002, 6.779, 11.306], [-0.002, 12.195, 11.302], [3.831, 6.779, 11.31], [-3.834, 9.468, 11.308], [3.827, 4.052, 11.31], [0.001, 4.052, 11.308], [-0.001, 9.467, 11.303], [-0.005, 14.881, 11.302], [3.829, 9.468, 11.308], [-1.917, 8.126, 11.229], [-1.92, 13.539, 11.228], [1.913, 2.706, 11.227], [1.914, 8.124, 11.231], [-5.746, 8.122, 11.228], [-1.915, 2.709, 11.229], [-1.913, 9.506, 13.329], [5.743, 4.09, 13.338], [1.917, 4.094, 13.338], [1.915, 9.51, 13.334], [-5.749, 9.501, 13.339], [-1.912, 4.092, 13.333], [-1.914, 6.733, 13.345], [-1.913, 12.144, 13.338], [-5.75, 12.142, 13.331], [1.913, 6.74, 13.338], [1.914, 12.146, 13.34], [5.749, 6.731, 13.348], [-3.828, 5.417, 13.076], [-3.833, 10.827, 13.08], [-0.005, -0.008, 13.068], [0.0, 5.418, 13.074], [0.001, 10.83, 13.068], [3.83, 5.418, 13.078], [5.734, 8.134, 15.515], [9.518, 8.115, 15.504], [5.732, 13.558, 15.516], [1.88, 8.141, 15.523], [5.725, 18.94, 15.516], [1.858, 13.528, 15.525], [11.285, 8.04, 19.564], [7.491, 5.357, 18.999], [7.692, 10.863, 18.987], [3.931, 8.128, 19.644], [7.584, 16.206, 19.033], [3.711, 13.515, 19.668], [7.345, 7.903, 23.285], [11.175, 10.611, 23.285], [6.068, 12.417, 23.285], [2.239, 9.709, 23.285], [4.792, 16.93, 23.285], [0.962, 14.222, 23.285], [9.898, 7.001, 27.033], [6.069, 4.293, 27.033], [8.622, 11.514, 27.033], [4.792, 8.806, 27.033], [7.345, 16.028, 27.033], [3.515, 13.32, 27.033]]}, "structure_relaxed_by_DFT": {"cell_angstrom": [[7.66, 5.416, 0.0], [-7.66, 10.832, 0.0], [0.0, 0.0, 32.533]], "elements": ["F", "F", "F", "F", "F", "F", "F", "F", "F", "F", "F", "F", "Ca", "Ca", "Ca", "Ca", "Ca", "Ca", "F", "F", "F", "F", "F", "F", "F", "F", "F", "F", "F", "F", "Ca", "Ca", "Ca", "Ca", "Ca", "Ca", "F", "F", "F", "F", "F", "F", "F", "F", "F", "F", "F", "F", "Ca", "Ca", "Ca", "Ca", "Ca", "Ca", "F", "F", "F", "F", "F", "F", "F", "F", "F", "F", "F", "F", "Ca", "Ca", "Ca", "Ca", "Ca", "Ca", "F", "F", "F", "F", "F", "F", "F", "F", "F", "F", "F", "F", "Ca", "Ca", "Ca", "Ca", "Ca", "Ca", "K", "K", "K", "K", "K", "K", "K", "K", "K", "K", "K", "K", "K", "K", "K", "K", "K", "K", "K", "K", "K", "K", "K", "K"], "positions_angstrom": [[-1.915, 9.543, 5.501], [5.745, 4.127, 5.501], [1.915, 4.127, 5.501], [1.915, 9.543, 5.501], [-5.745, 9.543, 5.501], [-1.915, 4.127, 5.501], [-1.915, 6.711, 5.5], [-1.915, 12.127, 5.5], [-5.745, 12.127, 5.5], [1.915, 6.711, 5.5], [1.915, 12.127, 5.5], [5.744, 6.711, 5.5], [-3.83, 5.419, 5.657], [-3.83, 10.835, 5.657], [-0.0, 0.002, 5.657], [-0.0, 5.419, 5.657], [-0.0, 10.835, 5.657], [3.83, 5.419, 5.657], [-3.83, 6.778, 7.443], [-3.83, 12.195, 7.443], [-0.0, 1.362, 7.443], [-0.0, 6.778, 7.443], [-0.0, 12.195, 7.443], [3.83, 6.778, 7.443], [-3.83, 9.474, 7.443], [3.83, 4.058, 7.443], [-0.0, 4.058, 7.443], [-0.0, 9.474, 7.443], [-0.0, 14.891, 7.443], [3.83, 9.474, 7.443], [-1.915, 8.126, 7.361], [-1.915, 13.542, 7.361], [1.915, 2.71, 7.361], [1.915, 8.126, 7.361], [-5.745, 8.126, 7.361], [-1.915, 2.71, 7.361], [-1.915, 9.478, 9.341], [5.745, 4.062, 9.341], [1.915, 4.062, 9.341], [1.915, 9.478, 9.341], [-5.745, 9.478, 9.341], [-1.915, 4.062, 9.341], [-1.915, 6.77, 9.341], [-1.915, 12.186, 9.341], [1.915, 1.354, 9.341], [1.915, 6.77, 9.341], [1.915, 12.186, 9.341], [5.745, 6.77, 9.341], [-3.83, 5.416, 9.342], [-3.83, 10.832, 9.342], [0.0, 0.0, 9.342], [0.0, 5.416, 9.342], [0.0, 10.832, 9.342], [3.83, 5.416, 9.342], [-3.83, 6.772, 11.252], [-3.83, 12.188, 11.251], [-0.001, 1.355, 11.257], [-0.0, 6.772, 11.257], [-0.0, 12.187, 11.257], [3.831, 6.772, 11.252], [-3.83, 9.476, 11.249], [3.829, 4.06, 11.25], [0.001, 4.062, 11.255], [0.0, 9.477, 11.255], [-0.0, 14.893, 11.255], [3.83, 9.476, 11.249], [-1.914, 8.126, 11.289], [-1.915, 13.541, 11.288], [1.914, 2.708, 11.288], [1.915, 8.124, 11.29], [-5.746, 8.124, 11.29], [-1.914, 2.71, 11.289], [-1.92, 9.499, 13.187], [5.739, 4.084, 13.185], [1.919, 4.087, 13.188], [1.92, 9.502, 13.187], [-5.741, 9.5, 13.187], [-1.918, 4.086, 13.183], [-1.919, 6.739, 13.195], [-1.919, 12.153, 13.192], [-5.741, 12.155, 13.189], [1.921, 6.743, 13.191], [1.919, 12.156, 13.193], [5.742, 6.739, 13.196], [-3.83, 5.415, 13.076], [-3.831, 10.829, 13.076], [-0.001, -0.004, 13.089], [0.001, 5.418, 13.089], [-0.0, 10.829, 13.088], [3.83, 5.415, 13.078], [5.743, 8.135, 15.453], [9.55, 8.121, 15.448], [5.729, 13.543, 15.462], [1.907, 8.133, 15.463], [5.728, 18.946, 15.454], [1.896, 13.537, 15.463], [11.285, 7.982, 19.489], [7.483, 5.313, 18.896], [7.739, 10.904, 18.922], [3.971, 8.202, 19.543], [7.567, 16.21, 18.98], [3.714, 13.495, 19.582], [7.347, 7.905, 23.204], [11.176, 10.613, 23.204], [6.07, 12.418, 23.204], [2.24, 9.71, 23.204], [4.793, 16.932, 23.204], [0.964, 14.224, 23.204], [9.9, 7.002, 26.953], [6.07, 4.294, 26.953], [8.623, 11.516, 26.953], [4.794, 8.808, 26.953], [7.347, 16.029, 26.953], [3.517, 13.321, 26.953]]}, "work_of_adhesion_is_capped": "The calculated work to part is larger than the metal's own work of cohesion, so the work of adhesion is the latter. The work to part is the interface's, and a margin of under about 0.1 J/m² doesn't settle which would break first.", "notes_on_the_results": {"warnings": ["The first layer's atoms have moved sideways against one another by 1.9 Å in rms, so that layer has turned or rearranged under the rest of the film, and the results are for that structure. In PET-MAD this placing takes 0.52 J/m² to part, against a median of 0.47 for all 16.", "Relaxed from where they part, the two sides would give 0.53 J/m². The work to part is less, since a side lies lower when it's relaxed as it was first made."]}, "run_times": ["search of a film's placings with PET-MAD (114 atoms): 175 s on 16 vCPUs (AMD EPYC).", "r²SCAN+rVV10 relaxation of a slab, 5 runs (24 to 114 atoms): 14 to 232 s each on 16 vCPUs (AMD EPYC, Intel Xeon).", "r²SCAN+rVV10 levels of a slab (114 atoms): 78 s on 16 vCPUs (AMD EPYC)."]}